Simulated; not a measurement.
{"material": "Pm-3m HoTl(100) on I4/mmm In(110)", "family": "joints between two conductors", "design": {"substrate": "In", "film": "HoTl", "fit": 1}, "method": "One abrupt interface between two stoichiometric slabs in vacuum, at 0 K, with the film strained to the substrate. Indices are on the axes of each space group's standard setting. Each crystal was relaxed beforehand in r²SCAN+rVV10 in VASP. The learned potential PET-MAD ranked its faces and endings, and with D3 chose the arrangement, and but for magnetic metals and some other magnets set the film's thinning and inner displacements and each slab's far face, which DFT holds as they are. r²SCAN+rVV10 in our DFT code (PAW, 480 eV, dipole correction) relaxed up to 6 Å on each side of the interface, and the same atoms of each slab alone, for up to three pairs of endings. The values are those of the pair with the highest work of separation less the cost of its two cuts, which is the potential's less what the bare slabs gain in DFT.", "check_against_measurements": {"summary": "The works were compared with published values for 30 pairs. The 6 pairs of solid elements, whose values rest on estimated surface energies, were 0.27 J/m² off (root mean square), but the 24 of a metal on a carbide, nitride or boride, mostly measured as liquid drops and then raised by 28% (the median by which the solid metals' calculated surface energies exceed their liquids' measured surface tensions), were 1.3 J/m² too high on average, and their differences hardly beat predicting none (1.15 against 1.26 J/m²). The work functions of 41 faces, nearly all of elements, were 0.31 eV off, and 0.11 eV too low on average. Works between other compounds, and the distance, are unchecked. About a fifth of the library was added after this comparison: most of its magnets, ordered alloys and semimetals, every crystal of over 24 atoms, and those with Pr, Nd or a noble gas.", "properties": {"work of separation": {"bar": "missed, with an error in a change of 1.18 J/m², against a bar of 0.45 and 1.44 for predicting no change", "least_change_taken_as_resolved": "1.45 J/m²"}, "contact potential": {"bar": "missed, with an error in a change of 0.41 eV, against a bar of 0.30 and 0.82 for predicting no change", "least_change_taken_as_resolved": "0.45 eV"}}}, "warnings": ["The 4f electrons of Ho are held in the core, as for a trivalent atom, by pslibrary's PAW files with an added f projector that was set by agreement with VASP.", "Nothing tests how far the two crystals would react in time, or whether this interface could be grown. Other faces, endings or oxygen contents can give very different values."], "caution": "Some of these results are doubtful; see the notes after them.", "substrate": {"formula": "In", "space_group": "I4/mmm", "face": "(110)", "cells_in_the_ending": 1, "outer_planes_before_relaxing": "In, In at 2.3 Å", "bare_work_function_eV": 4.1}, "film": {"formula": "HoTl", "space_group": "Pm-3m", "face": "(100)", "cells_in_the_ending": 1, "outer_planes_before_relaxing": "Ho, Tl at 1.9 Å", "on_the_relaxed_bare_face": "each element's outermost atom lies at a depth of 0.0 Å for Ho and 1.7 Å for Tl", "note": "The lattice lengths are the unstrained crystal's, and the bare levels the strained film's.", "bare_work_function_eV": 3.5}, "fit": "4 cells of HoTl(100) on 5 of In(110), with [001] along [3-3-1], in 55.2 Å² and 57 atoms; the film is strained by +0.0% and −0.9% in the plane and +1.0% along its normal", "values": {"work_of_separation_J_per_m2": 2.28, "shortest_distance_across_A": 3.16, "contact_potential_eV": -0.6}, "standard_errors": {}, "definitions": {"work_of_separation_J_per_m2": "The energy to part the interface into two relaxed slabs, with the film still strained.", "shortest_distance_across_A": "The shortest distance between an atom of the substrate and one of the film.", "contact_potential_eV": "The film's work function less the substrate's, on the bare faces that join."}, "search": ["the learned potential PET-MAD, with D3's dispersion, relaxed 32 placings of 2 pairs of endings, and has a work of separation of 2.34 J/m² for this one", "HoTl ends, before relaxing and in one cell of its face, in Ho, Tl at 1.9 Å", "the potential has no spin, and was given Y in place of Ho"], "other_endings": ["in the same DFT with HoTl ending in Tl, Ho at 1.9 Å, which ranks 1.34 J/m² behind: contact potential −0.02 eV and work of separation 0.91 J/m², with a bare work function of 4.08 eV for HoTl and Tl–In nearest across (its joined cell's furthest atom, of In, moved 0.97 Å; less sure, for a slab that may have changed form)"], "bonding": "shortest distance across 3.16 Å (Ho–In, the film's atom first); contacts within 1.17 times their covalent radii and 0.7 Å of both atoms' shortest: Ho–In 32.6 per nm² at 3.16–3.66 Å", "structure": {"cell_A": [[3.26, 6.645, 0.0], [-6.676, 3.322, 0.0], [0.0, 0.0, 38.4]], "symbols": "In In In In In In In In In In In In In In In In In In In In In In In In In Tl Ho Tl Ho Tl Ho Tl Ho Tl Ho Tl Ho Tl Ho Tl Ho Tl Ho Tl Ho Tl Ho Tl Ho Tl Ho Tl Ho Tl Ho Tl Ho", "substrate_atoms": 25, "positions_from_the_learned_potential_A": [[-3.35, 3.32, 6.65], [-1.71, 4.98, 8.99], [-3.35, 3.32, 11.32], [-1.75, 4.99, 14.81], [-4.33, 4.54, 16.54], [-3.38, 6.64, 6.65], [-1.74, 8.3, 8.99], [-3.38, 6.64, 11.32], [-1.54, 7.84, 13.77], [-2.9, 7.4, 16.6], [-3.41, 9.97, 6.65], [-5.03, 4.98, 8.99], [-0.0, 0.0, 11.32], [-4.65, 5.1, 13.55], [3.24, 6.64, 14.88], [-0.03, 3.32, 6.65], [1.62, 4.98, 8.99], [-0.03, 3.32, 11.32], [1.17, 4.86, 13.58], [-0.55, 2.65, 16.57], [-0.06, 6.64, 6.65], [-1.68, 1.66, 8.99], [-0.06, 6.64, 11.32], [-1.89, 2.12, 13.76], [0.85, 5.53, 16.55], [-0.87, 2.53, 31.75], [-3.35, 1.71, 30.0], [-0.87, 2.54, 28.13], [-3.35, 1.71, 26.18], [-0.87, 2.54, 24.29], [-3.36, 1.71, 22.46], [-1.05, 2.47, 20.36], [-3.36, 1.71, 18.0], [0.76, 5.86, 31.75], [-1.72, 5.03, 30.0], [0.76, 5.86, 28.13], [-1.72, 5.03, 26.18], [0.76, 5.86, 24.29], [-1.72, 5.03, 22.29], [0.69, 6.04, 20.35], [-1.74, 5.02, 18.35], [-4.21, 4.19, 31.75], [-0.02, 0.04, 30.0], [-4.2, 4.2, 28.13], [-0.02, 0.04, 26.18], [-4.21, 4.2, 24.29], [-0.03, 0.04, 22.28], [-4.16, 4.02, 20.36], [-0.02, 0.05, 18.34], [-2.57, 7.52, 31.75], [1.61, 3.37, 30.0], [-2.57, 7.52, 28.13], [1.61, 3.37, 26.18], [-2.58, 7.52, 24.29], [1.61, 3.36, 22.34], [-2.42, 7.58, 20.36], [1.6, 3.37, 18.84]], "relaxed_positions_A": [[-3.35, 3.32, 6.65], [-1.71, 4.98, 8.99], [-3.35, 3.32, 11.32], [-1.73, 5.0, 15.09], [-4.2, 4.26, 16.93], [-3.38, 6.64, 6.65], [-1.74, 8.3, 8.99], [-3.38, 6.64, 11.32], [-1.7, 7.86, 13.82], [-2.62, 7.45, 16.92], [-3.41, 9.97, 6.65], [-5.03, 4.98, 8.99], [0.0, 0.0, 11.32], [-4.57, 5.03, 13.78], [3.25, 6.66, 15.23], [-0.03, 3.32, 6.65], [1.62, 4.98, 8.99], [-0.03, 3.32, 11.32], [1.12, 4.95, 13.8], [-0.83, 2.58, 16.93], [-0.06, 6.64, 6.65], [-1.68, 1.66, 8.99], [-0.06, 6.64, 11.32], [-1.75, 2.13, 13.82], [0.72, 5.81, 16.92], [-0.88, 2.54, 32.3], [-3.36, 1.71, 30.55], [-0.87, 2.55, 28.68], [-3.36, 1.71, 26.73], [-0.88, 2.54, 24.84], [-3.36, 1.71, 22.85], [-0.89, 2.53, 20.87], [-3.36, 1.71, 18.86], [0.75, 5.86, 32.3], [-1.73, 5.03, 30.55], [0.76, 5.87, 28.68], [-1.73, 5.03, 26.73], [0.75, 5.86, 24.84], [-1.73, 5.04, 22.79], [0.76, 5.88, 20.86], [-1.73, 5.03, 18.75], [-4.21, 4.2, 32.3], [-0.02, 0.05, 30.55], [-4.21, 4.21, 28.68], [-0.02, 0.05, 26.73], [-4.22, 4.2, 24.84], [-0.02, 0.05, 22.8], [-4.23, 4.2, 20.87], [-0.02, 0.04, 18.69], [-2.58, 7.52, 32.3], [1.61, 3.37, 30.55], [-2.58, 7.53, 28.68], [1.61, 3.37, 26.73], [-2.59, 7.53, 24.84], [1.61, 3.38, 22.83], [-2.57, 7.54, 20.87], [1.61, 3.38, 18.92]], "largest_force_eV_per_A": 0.053}, "notes_on_the_results": {"known_limit": "Where our DFT code holds a lanthanide's 4f shell in the core, it uses pslibrary's PAW files with an added f projector. That projector was set by agreement with VASP, so a repeat in VASP isn't wholly independent. ", "warnings": ["The joined cell has rearranged, moving an atom of In in In by 1.6 Å, and another search could end elsewhere.", "The calculated cell of In differs in shape from its measured one by over 5%, so the fit and the strains may not be the real crystal's.", "In the joined cell, through much of the slab of In, some distances between neighbours have changed by about 0.4 Å beyond any strain, so it may no longer have the structure that is named."]}, "run_times": ["structure search with the learned potential PET-MAD and D3 (57 atoms): 91 s on 16 vCPUs (AMD EPYC).", "r²SCAN+rVV10 relaxation of a slab in our DFT code, 4 runs (25 to 57 atoms): 28 to 157 s each on 16 vCPUs (AMD EPYC, Intel Xeon).", "r²SCAN+rVV10 single point of a slab in our DFT code, 4 runs (25 to 57 atoms): 29 to 72 s each on 16 vCPUs (AMD EPYC).", "r²SCAN+rVV10 relaxation of a slab in our DFT code (57 atoms): 682 s on 16 vCPUs (AMD EPYC).", "r²SCAN+rVV10 single point of a slab in our DFT code (57 atoms): 238 s on 16 vCPUs (AMD EPYC)."]}